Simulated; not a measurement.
{"formula": "Ca2Ta2O7", "space_group": "Cmc2_1", "property": "surface energy and band edges", "of": {"face": "(1 1 0)", "termination": "CaO, with O at 0.38 Å beneath it as cut"}, "method": {"name": "r²SCAN on a slab, with HSE06 for the band edges that are marked so", "program": "dft", "known_error": "In our tests on ten faces, ionisation energies were on average 0.4 eV off in HSE06 and 0.8 in r²SCAN, and up to 1.1 and 1.7 too low (MgO), and seven faces' affinities 0.3 and 0.4 eV off on average, and up to 0.9 and 1.2; the surface energy is untested."}, "notes": ["The band edges are the crystal's own, and leave out the face's states in the gap.", "The cut breaks 16.1 Ca–O (2.40 to 2.83 Å) and 5.4 Ta–O (1.97 to 1.98 Å) bonds per nm², for the two new faces together.", "The slab is bare and stoichiometric. A learned potential (PET-OMat) chose its cut and starting positions, from which r²SCAN relaxed it, with its middle held. A reconstruction may have been missed.", "The values leave out spin–orbit coupling.", "The remaining notes are on the crystal's structure and ground state.", "In a wide-gap oxide of Ti, V, Nb, Ta, Mo or W, the gap in r²SCAN is typically 0 to 15% below the measured edge of absorption, by our tests."], "caution": "Some of these results are doubtful; see the notes after them.", "structure": {"cell": {"a": 3.902, "b": 26.639, "c": 5.546}, "sites": [["Ca", "4a", 0, 0.0557, 0], ["Ca", "4a", 0, 0.2164, 0.4353], ["Ta", "4a", 0, 0.34, 0.4627], ["Ta", "4a", 0, 0.4458, 0.9771], ["O", "4a", 0, 0.0443, 0.4724], ["O", "4a", 0, 0.148, 0.9757], ["O", "4a", 0, 0.2864, 0.6836], ["O", "4a", 0, 0.2981, 0.194], ["O", "4a", 0, 0.3906, 0.766], ["O", "4a", 0, 0.4104, 0.2812], ["O", "4a", 0, 0.488, 0.6679]], "relaxed_in": "r²SCAN", "starting_structure": "a guess, made by putting other elements into another crystal's structure, and relaxing or resizing it with learned potentials", "slab": {"atoms": 110, "thickness_A": 19.3, "surface_cell": {"a": 5.55, "b": 13.46, "gamma": 90.0}}}, "values": {"surface_energy_J_per_m2": 1.23, "ionisation_energy_eV": 6.17, "electron_affinity_eV": 2.59, "ionisation_energy_hse06_eV": 6.91, "electron_affinity_hse06_eV": 2.32, "gap_at_face_eV": 3.05, "filled_surface_states_above_valence_top_eV": 0.53, "tensile_surface_stress_averaged_over_directions_N_per_m": 0.1, "outer_atoms_move_out_from_slab_middle_A": {"Ca": 0.01, "O": 0.01}}, "ground_state": {"method": "r²SCAN", "program": "dft", "energy_above_hull_meV_per_atom": 20, "magnetic_order": "none"}, "notes_on_the_results": {"notes": ["Relaxing moves O atoms by up to 1.6 Å, so the values are of a face that has rearranged, and may no longer end as it was cut.", "Relaxed in a learned potential, the crystal itself gains a little by distorting, which may have lowered this surface energy by up to 0.07 J/m².", "The surface stress isn't converged with thickness: a thinner slab gives 0.6 N/m.", "Another cut of this face, which the learned potential puts about as low or lower, wasn't calculated to the end or failed a check.", "The remaining notes are on the crystal's structure and ground state.", "The crystal lies 20 meV per atom above another structure of this formula, one built by analogy with a form of Ca₂Nb₂O₇, in space group P2_1."]}, "run_times": {"this_property": ["The learned potential PET-OMat, first guess at the structure, which DFT may not use (22 atoms): 17 s on 4 vCPUs (AMD EPYC).", "The learned potential PET-OMat, screening and relaxations of candidate slabs, 6 runs: from 8 s (at most 128 atoms) to 13 min (at most 128 atoms, 12 faces) on 16 vCPUs (AMD EPYC), summing to 24 min.", "r²SCAN relaxation in a fixed cell, 8 runs (cell with vacuum): from 10 s (22 atoms, 15 k-points, 7 steps) to 2.2 min (198 atoms, 3 k-points, 9 steps) on 16 vCPUs (AMD EPYC), summing to 7.3 min.", "r²SCAN single point, 6 runs (22 atoms): from 21 s (48 k-points) to 76 s (52 k-points) on 4 vCPUs, summing to 3.3 min.", "r²SCAN single point, 11 runs: from 14 s (66 atoms, 3 k-points, cell with vacuum) to 11 min (110 atoms, 56 k-points, cell with vacuum) on 16 vCPUs (AMD EPYC), summing to 20 min.", "r²SCAN single point with band energies, 4 runs (cell with vacuum): from 64 s (44 atoms, 24 k-points, bands at 33 k-points) to 6.1 min (198 atoms, 4 k-points, bands at 13 k-points) on 16 vCPUs (AMD EPYC), summing to 12 min.", "r²SCAN single point with band energies (22 atoms, 36 k-points, bands at 1 k-point): 13 s on 4 vCPUs (AMD EPYC).", "HSE06 single point with band energies (22 atoms, 36 k-points, bands at 2 k-points): 33 s on 16 vCPUs (AMD EPYC).", "HSE06 single point, 2 runs (cell with vacuum): 26 s (22 atoms, 12 k-points) and 88 s (66 atoms, 3 k-points) on 16 vCPUs (AMD EPYC).", "Together these used 18 vCPU-hours.", "These runs were for 5 cuts of its faces together."]}}